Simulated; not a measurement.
{"formula": "CaHfO3", "space_group": "R-3c", "property": "infrared spectrum", "method": {"name": "r²SCAN, from the harmonic vibrations at Γ and the Born charges", "program": "dft", "known_error": "In our tests of r²SCAN on 200 measured infrared and Raman lines of 41 crystals, half of the frequencies were within 1.6% and nine in ten within 7%, soft ones worst, but no intensity was compared with a measurement."}, "notes": ["By symmetry, the optical modes are A1g + 4Eg, seen in Raman spectra alone; 3A2u + 5Eu, seen in infrared spectra alone; and 2A1u + 3A2g, seen in neither.", "Only a few kinds of bond are examined in naming a mode's motion, so it may also stretch others.", "The lines are at their harmonic, transverse frequencies, and a negative one is imaginary. Stability away from Γ wasn't calculated. Intensities are areas, averaged over directions and for a mole of the formula as it's written. A relative one has the largest as 100, and is null where symmetry forbids the line. Brackets give the direction of the field that is absorbed. Only the main shares of the kinetic energy are given.", "The values leave out spin–orbit coupling.", "The remaining notes are on the crystal's structure and ground state.", "The gap in r²SCAN is typically 20 to 30% too narrow, by our tests."], "caution": "Some of these results are doubtful; see the notes after them.", "structure": {"cell": {"a": 5.673, "c": 13.911}, "sites": [["Ca", "6a", 0, 0, 0.25], ["Hf", "6b", 0, 0, 0], ["O", "18e", 0.4065, 0, 0.25]], "relaxed_in": "r²SCAN", "starting_structure": "a calculated one from the Open Quantum Materials Database"}, "values": {"infrared_active_lines": 8, "strongest_line_cm-1": null, "as_calculated_for_the_unstable_structure": {"strongest_line_cm-1": 327, "its_intensity_km_per_mol": 1961, "total_intensity_km_per_mol": 5531, "highest_polar_longitudinal_frequency_cm-1": 734, "lines": [{"frequency_cm-1": -125, "symmetry": "A2u (∥ c)", "relative_intensity": 31, "raman_active": false, "kinetic_energy": "Ca 59%, O 41%"}, {"frequency_cm-1": -31, "symmetry": "A2g", "relative_intensity": null, "raman_active": false, "kinetic_energy": "Ca 92%"}, {"frequency_cm-1": -5, "symmetry": "Eg", "relative_intensity": null, "raman_active": true, "kinetic_energy": "O 81%, Ca 19%"}, {"frequency_cm-1": 101, "symmetry": "Eu (⊥ c)", "relative_intensity": 21, "raman_active": false, "kinetic_energy": "O 81%, Ca 19%"}, {"frequency_cm-1": 182, "symmetry": "Eu (⊥ c)", "relative_intensity": 19, "raman_active": false, "kinetic_energy": "Hf 71%, O 17%"}, {"frequency_cm-1": 212, "symmetry": "A2u (∥ c)", "relative_intensity": 19, "raman_active": false, "kinetic_energy": "O 43%, Hf 32%, Ca 25%"}, {"frequency_cm-1": 215, "symmetry": "A1u", "relative_intensity": null, "raman_active": false, "kinetic_energy": "Hf 98%"}, {"frequency_cm-1": 247, "symmetry": "Eu (⊥ c)", "relative_intensity": 2, "raman_active": false, "kinetic_energy": "Hf 54%, Ca 35%"}, {"frequency_cm-1": 267, "symmetry": "Eg", "relative_intensity": null, "raman_active": true, "kinetic_energy": "Ca 81%, O 19%"}, {"frequency_cm-1": 327, "symmetry": "Eu (⊥ c)", "relative_intensity": 100, "raman_active": false, "kinetic_energy": "O 75%, Ca 19%"}, {"frequency_cm-1": 352, "symmetry": "A1g", "relative_intensity": null, "raman_active": true, "kinetic_energy": "O 100%"}, {"frequency_cm-1": 383, "symmetry": "A1u", "relative_intensity": null, "raman_active": false, "kinetic_energy": "O 98%"}, {"frequency_cm-1": 383, "symmetry": "A2g", "relative_intensity": null, "raman_active": false, "kinetic_energy": "O 92%"}, {"frequency_cm-1": 451, "symmetry": "Eg", "relative_intensity": null, "raman_active": true, "kinetic_energy": "O 100%"}, {"frequency_cm-1": 513, "symmetry": "A2u (∥ c)", "relative_intensity": 39, "raman_active": false, "kinetic_energy": "O 98%", "motion": "stretches Hf–O"}, {"frequency_cm-1": 557, "symmetry": "Eu (⊥ c)", "relative_intensity": 51, "raman_active": false, "kinetic_energy": "O 99%", "motion": "stretches Hf–O"}, {"frequency_cm-1": 602, "symmetry": "Eg", "relative_intensity": null, "raman_active": true, "kinetic_energy": "O 100%", "motion": "stretches Hf–O"}, {"frequency_cm-1": 816, "symmetry": "A2g", "relative_intensity": null, "raman_active": false, "kinetic_energy": "O 100%", "motion": "stretches Hf–O"}]}}, "ground_state": {"method": "r²SCAN", "program": "dft", "energy_above_hull_meV_per_atom": 32, "magnetic_order": "none"}, "notes_on_the_results": {"notes": ["No line or strength counts as a value, since the structure is unstable.", "The Born charges, as means over directions and each element's atoms, are 2.46 for Ca, 5.53 for Hf and −2.66 for O. A line's dipole needn't follow from the mean Born charges, since their principal values run from −4.25 to −1.69 for O.", "An imaginary frequency means that in r²SCAN the crystal would distort along that vibration. Moving the atoms along the vibration at 125i cm⁻¹ would lower the space group to R3c.", "The remaining notes are on the crystal's structure and ground state.", "The crystal lies 32 meV per atom above another structure of this formula, one from the Materials Project in space group Pnma."]}, "run_times": {"this_property": ["r²SCAN DFPT Γ-point phonons, permittivity and Born charges with their ground state (10 atoms, 4×4×4 k-mesh, further k-points of its own for the field's response): 33 s on 16 vCPUs (Intel Xeon)."]}}